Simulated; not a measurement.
{"series": "Interstitial Si at the dislocations of 3C-SiC", "what_changes": "the dislocation", "about": "These values are gathered from the members' own records, and the series may have further members that aren't given here. A pair of members is compared in the methods that have both. The methods disagree on it if two put it in opposite orders, each by more than any stated margin, and it's otherwise too close to tell if one is within that margin. Signs are counted likewise. A percentage is null where the mean size is within the margin. Agreement between methods doesn't show that they're right.", "quantities": [{"quantity": "the binding energy at the best place found, with the Fermi level at mid-gap unless a note says otherwise, in eV (positive for attraction)", "methods_and_checks": ["Plane-wave PAW DFT, on periodic arrays of dislocations 1 to 4 nm apart. r²SCAN relaxed the structures, and the other methods are single points. This kind of calculation missed its small check against measurements. In Si, r²SCAN binds neutral O 44% and neutral B 90% more strongly than measured, and neutral Au 53% more weakly, though measurements average over sites. A weaker check of sites, mostly against images of nitride alloys, passed with 9 of 10: in eight cases in GaN, AlN and diamond (four from one experiment) r²SCAN puts the solute on the observed side of the core, as its size alone would, and in GaN it picks the dislocation that gathers more Al, but not the one that gathers more Mg. Binding energies in other hosts, and the charge levels, are unchecked."], "members": [{"member": "90° Shockley partial (C core; double period)", "note": "Its charge is +1 at the core and +3 in the perfect crystal. Its record lists doubts.", "r²SCAN": 5.3, "HSE06": 4.93, "dielectric-dependent r²SCAN hybrid": 5.3}, {"member": "90° Shockley partial (Si core; double period)", "note": "Its charge is +2 at the core and +3 in the perfect crystal. Its record lists doubts.", "r²SCAN": 3.39, "HSE06": 3.26, "dielectric-dependent r²SCAN hybrid": 3.44}, {"member": "30° Shockley partial (C core)", "note": "Its charge is +2 at the core and +3 in the perfect crystal. Its record lists doubts.", "r²SCAN": 5.74, "HSE06": 5.55, "dielectric-dependent r²SCAN hybrid": 5.93}, {"member": "30° Shockley partial (Si core)", "note": "Its charge is +2 at the core and +3 in the perfect crystal. Its record lists doubts.", "r²SCAN": 1.75, "HSE06": 1.63, "dielectric-dependent r²SCAN hybrid": 1.77}, {"member": "Lomer edge dislocation (C core)", "note": "Its charge is 0 at the core and +3 in the perfect crystal. Its record lists doubts.", "r²SCAN": 4.02, "HSE06": 3.52, "dielectric-dependent r²SCAN hybrid": 3.91}, {"member": "Lomer edge dislocation (Si core)", "note": "Its charge is +1 at the core and +3 in the perfect crystal. Its record lists doubts.", "r²SCAN": 6.24, "HSE06": 5.95, "dielectric-dependent r²SCAN hybrid": 6.3}, {"member": "perfect screw dislocation (glide set)", "note": "Its charge is 0 at the core and +3 in the perfect crystal. Its record lists doubts.", "r²SCAN": 5.44, "HSE06": 5.02, "dielectric-dependent r²SCAN hybrid": 5.53}], "agreement": {"margin": 0.03, "all methods": {"on_each_member's_sign": {"agree": 7, "disagree": 0}, "on_each_pair's_order": {"agree": 21, "disagree": 0}}, "HSE06 against r²SCAN": {"on_each_member's_sign": {"agree": 7, "disagree": 0}, "on_each_pair's_order": {"agree": 21, "disagree": 0}, "mean_difference": -0.289, "mean_absolute_difference_as_percent_of_the_mean_size": 6.3, "mean_absolute_difference_in_changes_between_members_as_percent_of_their_mean_size": 9.7}, "dielectric-dependent r²SCAN hybrid against r²SCAN": {"on_each_member's_sign": {"agree": 7, "disagree": 0}, "on_each_pair's_order": {"agree": 21, "disagree": 0}, "mean_difference": 0.0429, "mean_absolute_difference_as_percent_of_the_mean_size": 1.6, "mean_absolute_difference_in_changes_between_members_as_percent_of_their_mean_size": 5.7}}}]}